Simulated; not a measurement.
{"material": "amorphous Zn₆₀Ga₁₅Sn₁₄In₁₁ oxide", "nominal_atomic_percent": {"Ga": 6.61, "In": 4.85, "O": 55.95, "Sn": 6.17, "Zn": 26.43}, "how_its_cells_were_made": "The learned potential PET-MAD-S 1.6 cooled 6 melts of about 101 atoms (starting temperature 2400 to 2800 K) at 53 to 61 K/ps, with its pressure corrected to DFT's, to 45% of their starting temperature, and then to 300 K in a few ps. VASP, in r²SCAN+rVV10 without spin, then relaxed each glass's atoms and volume at 0 K. Springs kept the hot anions from pairing. So fast a quench leaves more disorder than a real glass has, and the composition may really crystallise or unmix.", "cell": "Number 1 of 6. One cell's values scatter about the glass's.", "atoms_in_the_cell": {"Ga": 7, "In": 5, "O": 57, "Sn": 6, "Zn": 27}, "structure": {"method": "A learned potential's quench, last relaxed in r²SCAN+rVV10 by our DFT code.", "cubic_cell_side_angstrom": 10.751, "positions_angstrom": {"Ga": [[7.16, 9.64, 10.44], [1.82, 3.92, 1.58], [7.35, 5.19, 5.98], [1.46, 8.76, 0.79], [0.39, 7.57, 8.6], [3.08, 8.97, 4.12], [1.73, 10.59, 8.95]], "In": [[1.41, 3.38, 4.63], [3.01, 6.3, 6.46], [5.43, 4.27, 8.81], [7.67, 2.02, 9.73], [8.99, 4.86, 8.53]], "O": [[3.85, 5.59, 4.54], [2.03, 10.29, 7.17], [3.79, 4.41, 7.37], [9.44, 1.75, 0.28], [10.69, 3.96, 1.15], [2.61, 0.01, 4.13], [0.4, 1.07, 9.12], [3.03, 8.31, 0.03], [1.24, 4.92, 3.16], [8.38, 10.5, 9.12], [5.82, 8.91, 0.89], [6.75, 0.78, 0.43], [10.04, 6.83, 4.01], [2.13, 2.41, 2.68], [4.88, 8.56, 4.16], [10.59, 2.1, 3.91], [7.61, 4.18, 9.99], [2.21, 8.19, 5.56], [10.14, 0.18, 6.46], [9.11, 5.06, 6.45], [7.83, 3.35, 2.2], [3.95, 0.47, 1.41], [6.02, 2.11, 8.29], [4.58, 7.59, 7.03], [5.81, 5.84, 1.92], [0.69, 9.15, 9.62], [2.13, 2.93, 10.72], [8.71, 2.59, 7.92], [6.96, 6.4, 4.74], [7.46, 9.01, 3.75], [10.53, 9.87, 3.94], [4.71, 10.57, 6.36], [0.21, 3.95, 8.71], [7.62, 0.35, 5.99], [4.97, 6.31, 9.63], [8.74, 9.36, 0.79], [0.21, 7.49, 1.28], [9.87, 6.55, 9.4], [3.51, 2.42, 4.96], [3.42, 0.39, 9.41], [5.69, 0.42, 3.62], [6.76, 5.66, 7.72], [6.48, 3.6, 5.67], [1.37, 2.38, 6.54], [2.99, 5.35, 1.14], [4.97, 3.29, 10.54], [10.22, 8.29, 7.09], [0.82, 10.45, 1.22], [1.33, 5.1, 6.01], [5.12, 2.85, 2.59], [2.29, 8.08, 2.75], [7.38, 7.71, 9.87], [8.57, 6.32, 1.73], [8.43, 0.9, 3.0], [2.0, 6.7, 8.39], [7.17, 8.61, 6.81], [5.66, 9.52, 9.1]], "Sn": [[0.24, 2.74, 10.26], [8.75, 9.77, 7.32], [6.25, 9.77, 5.29], [3.83, 1.41, 3.18], [6.09, 7.55, 8.32], [6.75, 1.7, 2.25]], "Zn": [[3.74, 1.83, 10.75], [9.6, 2.58, 2.27], [3.5, 9.11, 7.0], [7.2, 2.17, 6.7], [8.91, 9.81, 2.64], [5.38, 6.44, 3.75], [4.59, 3.89, 5.51], [10.48, 6.08, 5.65], [2.72, 6.19, 2.96], [2.76, 1.01, 6.09], [4.24, 9.79, 0.02], [5.83, 9.44, 2.61], [9.18, 7.46, 0.23], [0.63, 9.43, 5.87], [0.92, 0.59, 2.94], [5.94, 7.03, 0.46], [4.72, 4.36, 1.34], [7.53, 4.86, 1.1], [10.41, 5.73, 2.2], [8.19, 7.13, 3.5], [5.09, 0.43, 8.24], [10.03, 10.58, 10.63], [0.35, 8.18, 3.19], [3.06, 6.51, 10.1], [1.84, 3.99, 7.65], [9.35, 0.81, 4.75], [10.45, 1.93, 7.39]]}}, "density": {"method": "The volume that VASP's r²SCAN+rVV10 gave after the learned potential's quench.", "known_error": "It was 4% from the measured density (root mean square) in 45 oxide glasses and dense films.", "g_per_cm3": 5.95}, "thermal_conductivity": {"method": "Calculated by the harmonic theory of Allen and Feldman, in r²SCAN+rVV10 without spin, by our plane-wave PAW DFT code. That relaxed the cell's atoms again at its volume, to 0.003 eV/Å, and found its force constants by perturbation theory, at 500 eV and Γ. They were interpolated to 4×4×4 wavevectors, with the long-ranged forces of the Born charges. A mode's diffusivity sums its couplings to the others by the heat flux, and we gave that sum's delta function a Gaussian's standard deviation of 0.98 meV, which is four spacings of the lower half of the modes. The modes have Bose–Einstein statistics, and the structure is frozen at every temperature. Anharmonicity, the long free paths of sound waves, any electrons' heat and a film's interfaces are left out.", "known_error": "It usually reads low, and it failed its check on films. For about 55 bulk oxide glasses at room temperature, it gave a median 0.8 of the measured value, and 0.65 to 1.1 for eight in ten. About a quarter of those were measured as diffusivities, which we multiplied by our own heat capacities. For 19 oxide and nitride films the median was 0.8 too, but that range was 0.5 to 1.6, and it predicted the changes between one laboratory's films no better than assuming none. In–Zn and In–Ga–Zn oxides read 0.45 to 0.75, and no oxide of Hf or Zr could be checked. Other temperatures are nearly unchecked, and the cold values can be much lower still, as Si₃N₄'s was at 100 K.", "at_300_k_w_per_m_k": 0.783, "along_x_y_and_z_at_300_k_w_per_m_k": [0.798, 0.79, 0.761], "by_temperature_w_per_m_k": {"100 K": 0.446, "150 K": 0.582, "200 K": 0.675, "250 K": 0.739, "300 K": 0.783, "400 K": 0.836, "500 K": 0.864, "600 K": 0.881}}, "dielectric_response": {"method": "Perturbation theory in r²SCAN+rVV10 by our DFT code, on a shifted 2×2×2 mesh, with the ions' part from the harmonic modes at Γ. One soft mode can dominate that part in a cell.", "known_error": "These weren't themselves checked against measurements. In 356 oxide cells both constants were a median 2% above those of a method in VASP, whose static constant erred by about 25% against measured oxides. That one was 1.6 to 1.8 times too high for five of nine films with much La or Zr, and only 0.4 to 0.6 of the four highest measured constants, those of Nb₂O₅, SrTa₂O₆, LaLuO₃ and a bismuth borate.", "electronic_dielectric_constant": 4.21, "static_dielectric_constant": 13.3, "mean_born_charges_e": {"Ga": 2.88, "In": 3.29, "O": -2.06, "Sn": 3.88, "Zn": 2.13}}, "run_times": ["r²SCAN+rVV10 relaxation, perturbation theory with a field and Allen–Feldman sums in our DFT code (102 atoms): 573 s on 16 vCPUs (AMD EPYC)."]}